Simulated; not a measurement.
{"formula": "As2Se2S", "space_group": "C2/m", "property": "point defect", "of": {"defect": "Se on S's site"}, "method": {"name": "DD-RSH-CAM supercell at one k-point, with the atoms held where r²SCAN+rVV10 left them after a search in PBEsol, and corrected for its size", "program": "VASP 6.6.1, with our DFT code for the band gap and the permittivities, and pydefect 0.10.1 for the correction", "known_error": "This sort of defect wasn't checked systematically, but donors' levels deeper than 0.1 eV were 0.4 eV from measured ones on average, and anion vacancies' 0.2 eV."}, "notes": ["Charges from +2 to −2 were calculated, in a supercell of 50 atoms whose images lie 9.5 Å apart. There, at one mean-value k-point, away from Γ, VASP relaxed 16 defect structures with PBEsol, and then, with r²SCAN+rVV10, the best at each charge that the defect held. A relaxation stops, often at its first step in the second functional, once it is predicted to gain under 4 meV more in the first or 8 meV in the second, and that gain is counted. One that runs out of steps may have up to 50 meV left. The size correction (after Kumagai and Oba) uses a static permittivity of 11 to 180 by axis.", "An electron that might trap itself beside it wasn't sought. Only the nearest neighbours are listed, so longer bonds may be left out."], "caution": "Some of these results are doubtful; see the notes after them.", "values": {"host_band_gap_eV": 1.03, "stable_charges": [0, -2], "transition_levels": [{"charges": "0/-2", "above_valence_band_eV": 0.84, "below_conduction_band_eV": 0.19}]}, "structure": {"cell": {"a": 13.73, "b": 3.672, "c": 9.455, "beta": 95.85}, "sites": [["As", "4i", 0.1076, 0, 0.4223], ["As", "4i", 0.2938, 0, 0.8689], ["Se", "4i", 0.2672, 0, 0.3302], ["Se", "4i", 0.4758, 0, 0.7204], ["S", "4i", 0.1431, 0, 0.9568]], "relaxed_in": "r²SCAN+rVV10", "starting_structure": "a calculated one, made by putting other elements into a structure from the Materials Project or the Crystallography Open Database and relaxing it with the learned potential PET-OMat"}, "ground_state": {"method": "r²SCAN+rVV10", "program": "our DFT code", "energy_above_hull_meV_per_atom": 36, "magnetic_order": "none"}, "notes_on_the_results": {"notes": ["VASP then ran DD-RSH-CAM on three of the defect's structures and on the perfect cell, with the atoms held. Those are the states that were stable in r²SCAN or might become so, and the hybrid hasn't tested any other charge. The valence-band top is the perfect cell's highest level, moved by r²SCAN's step from its k-point to the true top, and the gap of 1.0 eV is DD-RSH-CAM's by our DFT code. DD-RSH-CAM's share of exact exchange falls from 100% at short range to 7% at long range, which is the inverse of the crystal's electronic permittivity, and is half way between at 0.4 Å.", "As the Fermi level rises through the gap, the defect's charge goes from 0 to −2. (0/−2) lies 0.84 eV above the valence-band top and 0.19 eV below the conduction-band bottom. It takes more than one electron at once (negative U), and there the charge −1 lies 0.40 eV higher. No positive state was found to be stable in the gap.", "Counting from the valence-band top, the study from r²SCAN+rVV10's energies, in HSE06's gap of 1.1 eV, has (0/−2) at 0.85 eV. That puts (0/−2) 0.26 eV below HSE06's conduction-band bottom.", "At a charge of 0, it has 3 As at 2.45 to 2.66 Å, where S had 3 As at 2.31 to 2.56 Å. At a charge of −2, it has 3 As at 2.44 to 2.87 Å, where S had 3 As at 2.31 to 2.56 Å.", "That near the conduction-band bottom, and at so high a charge, (0/−2) may not lie in the gap at all, given the error of the correction for the cell's size.", "The remaining notes are on the crystal's structure and ground state.", "Another structure of this formula, one from our own calculations in space group P1, whose strongest bonds, judged by their lengths, form layers, lies 34 meV per atom below the crystal.", "At its size, the gap in r²SCAN+rVV10 is typically 20 to 40% too narrow, by our tests, and can be under half the real one."]}, "run_times": {"this_property": ["Our DFT code, r²SCAN DFPT permittivity and Born charges with their ground state (10 atoms, 108 k-points, 525-point k-mesh for the density and further k-points of its own for the field's response): 2.8 min on 16 vCPUs (AMD EPYC).", "Our DFT code, RPA@r²SCAN dielectric matrix at one q-point with its ground state (10 atoms, 3 k-points, 989 empty bands, 150 eV screening cutoff): 20 s on 16 vCPUs (Intel Xeon).", "Our DFT code, DD-RSH-CAM single point (10 atoms, 81 k-points): 2.1 min on 16 vCPUs (AMD EPYC).", "Our DFT code, DD-RSH-CAM's screened stand-in single point with band energies (10 atoms, 81 k-points, bands at 10 k-points): 4.0 min on 16 vCPUs (AMD EPYC).", "Our DFT code, r²SCAN single point, 2 runs (10 atoms): 9 s (40 k-points) and 16 s (160 k-points) on 4 vCPUs (AMD EPYC).", "Our DFT code, r²SCAN single point with band energies (10 atoms, 108 k-points, bands at 159 k-points): 14 s on 16 vCPUs (AMD EPYC).", "Our DFT code, r²SCAN single point with band energies, 4 runs (10 atoms): from 14 s (108 k-points, bands at 20 k-points) to 19 s (96 k-points, bands at 4 k-points) on 4 vCPUs (AMD EPYC), summing to 66 s.", "Our DFT code, HSE06 single point with band energies (10 atoms, 81 k-points, bands at 10 k-points): 3.9 min on 16 vCPUs (AMD EPYC).", "Our DFT code, r²SCAN DFPT Γ-point phonons, permittivity and Born charges with their ground state (10 atoms, 108 k-points, 525-point k-mesh for the density and further k-points of its own for the field's response): 4.3 min on 16 vCPUs (AMD EPYC).", "Our DFT code, r²SCAN DFPT Γ-point phonons with their ground state (10 atoms, 432 k-points): 2.0 min on 16 vCPUs (AMD EPYC).", "pydefect, finite-size charge corrections, 17 runs: 2 to 4 s each on 4 vCPUs, summing to 55 s.", "Its runs, timed or not, include those on the perfect crystal, and the semilocal search for the defect's structures."]}}